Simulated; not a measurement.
{"formula": "LiZnAs", "space_group": "F-43m", "property": "large polarons", "method": {"name": "r²SCAN, by Fröhlich's model and Feynman's solution of it, from the band masses, the Born charges and the vibrations at Γ", "program": "dft", "known_error": "In our tests on six simple semiconductors and halides, the electrons' coupling lay within 20% of the value that follows from measurements in five (listed by Devreese, arXiv:cond-mat/0004497) and was half of it in CuCl (whose measured phonon we took from memory), and holes, edges of d or f bands and compounds of Pb, Bi or Po weren't tested."}, "notes": ["Spin–orbit coupling is left out. Where an edge is made of the levels of As, other than s levels, it can change that carrier's mass severalfold, and the other values change with the mass.", "Masses are in electron masses, at the polar phonons' energy from each band edge, and α is the Fröhlich coupling. The model leaves out short-range forces, which can trap a carrier whatever its α.", "The remaining notes are on the crystal's structure and ground state.", "The gap in r²SCAN is typically 20 to 30% too narrow, by our tests."], "caution": "Some of these results are doubtful; see the notes after them.", "values": {"electron_frohlich_coupling": 0.214, "electron_polaron_binding_meV": 7.1, "electron_polaron_mass_m_e": 0.093, "hole_frohlich_coupling": 0.438, "hole_polaron_binding_meV": 15, "hole_polaron_mass_m_e": 0.39, "mean_longitudinal_polar_phonon_meV": 33}, "structure": {"cell": {"a": 5.905}, "sites": [["Li", "4a", 0, 0, 0], ["Zn", "4b", 0.5, 0.5, 0.5], ["As", "4c", 0.25, 0.25, 0.25]], "relaxed_in": "r²SCAN", "starting_structure": "a calculated one from the Materials Project"}, "ground_state": {"method": "r²SCAN", "program": "dft", "energy_above_hull_meV_per_atom": 0, "magnetic_order": "none"}, "notes_on_the_results": {"notes": ["ε∞ is 10.23 and ε₀ is 15.9, and 1/ε∞ − 1/ε₀, as a mean over directions, is 0.0350. The longitudinal polar modes that screen most lie between 26 and 45 meV.", "Electrons, at Γ: the conductivity mass is 0.090, and α uses ⟨√m⟩² = 0.090. Summed over the polar modes, α is 0.21, and with a mean phonon of 33 meV the length √(ħ/2mω) is 35.7 Å. The polaron is bound by 7.1 meV, and its mass is 0.093.", "Holes, at Γ: the conductivity mass is 0.36, and α uses ⟨√m⟩² = 0.38, over 3 bands. Summed over the polar modes, α is 0.44, and with a mean phonon of 33 meV the length √(ħ/2mω) is 17.4 Å. The polaron is bound by 14.7 meV, and its mass is 0.39. With the band's anisotropy, the coupling is taken to add to the polaron's mass as α = 0.49 would in a round band. By direction and band, the masses run from about 0.066 to 1.9 or more, so one mass stands for them only roughly.", "With so narrow a calculated gap, ε∞ and a light band's mass can be far off, and the polarons' values with them.", "The remaining notes are on the crystal's structure and ground state.", "Learned potentials relaxed some other structures of this formula and put them higher, and DFT didn't calculate them, so one may still be lower."]}, "run_times": {"this_property": ["r²SCAN DFPT Γ-point phonons, permittivity and Born charges with their ground state (3 atoms, 432 k-points, 12×12×12 k-mesh for the density and further k-points of its own for the field's response): 18 s on 4 vCPUs (AMD EPYC).", "r²SCAN single point with band energies, 2 runs (3 atoms, 6×6×6 k-mesh): 4 s (bands at 49 k-points) and 4 s (bands at 10 k-points) on 4 vCPUs (AMD EPYC).", "Together these used 1.7 vCPU-minutes."]}}